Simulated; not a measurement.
{"formula": "VRhIr2", "space_group": "Cmcm", "property": "orbital make-up of the electronic states", "method": {"name": "r²SCAN, with Löwdin's projections of the states", "program": "our DFT code", "known_error": "In our tests on 61 crystals, our DFT code and VASP agreed within 0.05 eV on a centre and 1 point on a share nine times in ten, but another choice of orbitals often changes a share by 10 to 60% of itself, and typically moves a centre by 0.1 eV, or by 0.3 for an early metal's d and 0.7 for a metal's p."}, "notes": ["Our DFT code projects the states on free atoms' orbitals, made orthogonal by Löwdin's method, and our own script averages over energy, so counts and shares are approximate.", "A shell's centre is the mean energy of the middle 80% of its filled states, over all its element's atoms, and its marks are the means around their 10% and 90% points. Its count includes its share of the bonds, so a formally empty shell has one too.", "Energies are from the Fermi level, and states are counted down to −12 eV, or −17 for V 3d. A shell may have gaps between its marks, so its centre is a mean and needn't be a level. Weight in a distant band can pull a mark far out, and the centre too.", "Densities of states are of both spins, and are converged to about 5%, except beside narrow peaks and in dips. Those at the Fermi level are averaged over about 0.1 eV, so beside a steep edge they take in its tail.", "The rest of the states lies in shells that aren't named, such as most elements' outer s, or in no orbital, as between the atoms. Most metals' empty p shells aren't projected on, so their neighbours' counts and shares take in part of that weight.", "These states are calculated without spin–orbit coupling, which would split Ir 5d."], "structure": {"cell": {"a": 5.424, "b": 9.337, "c": 4.313}, "sites": [["V", "4c", 0, 0.1652, 0.25], ["Rh", "4c", 0, 0.6674, 0.25], ["Ir", "8g", 0.2495, 0.9161, 0.25]], "relaxed_in": "r²SCAN", "starting_structure": "a calculated one from the Open Quantum Materials Database"}, "values": {"filled_shells": {"V 3d": {"electrons_per_atom": 3.8, "centre_eV": -2.43, "lower_mark_eV": -5.7, "upper_mark_eV": -0.6}, "Rh 4d": {"electrons_per_atom": 8.2, "centre_eV": -3.47, "lower_mark_eV": -6.1, "upper_mark_eV": -1.1}, "Ir 5d": {"electrons_per_atom": 7.8, "centre_eV": -3.75, "lower_mark_eV": -6.2, "upper_mark_eV": -1.1}}, "states_at_the_fermi_level_per_eV_per_atom": 0.4, "mean_states_per_eV_per_atom_in_ranges_from_the_fermi_level": {"−1.5 to 0 eV": 0.94, "−0.3 to 0 eV": 0.44, "0 to 0.3 eV": 0.46, "0 to 1.5 eV": 1.07}, "shares_at_the_fermi_level_percent": {"Ir 5d": 49, "Rh 4d": 21, "V 3d": 19, "the rest": 11}, "states_at_the_fermi_level_per_eV_per_atom_of_its_element": {"V 3d": 0.31, "Rh 4d": 0.34, "Ir 5d": 0.39}}, "ground_state": {"method": "r²SCAN", "program": "our DFT code", "energy_above_hull_meV_per_atom": 0, "magnetic_order": "none"}, "notes_on_the_results": {"notes": ["Within 1.5 eV of the Fermi level the density of states, per eV and atom and averaged over about 0.1 eV, is highest (1.84) at +1.10 eV. Within 1.5 eV of the Fermi level it is lowest (0.40) at the Fermi level."]}, "run_times": {"this_property": ["Our DFT code, r²SCAN single point with density of states (8 atoms, 8×8×8 k-mesh, 2,940-point k-mesh for the density of states): 14 s on 16 vCPUs (AMD EPYC)."]}}